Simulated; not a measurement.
{"formula": "AgAuIn2S4", "space_group": "I-42m", "property": "Bader charges", "method": {"name": "r²SCAN+rVV10, with Bader's analysis of the density", "program": "our DFT code", "known_error": "In our tests on over 100 crystals, our DFT code's and VASP's mean charges of an element differed by 0.01 e in the median, and by about 0.3 e at most, in perchlorates, where our DFT code's match a calculation with all the electrons."}, "notes": ["A Bader charge is not an oxidation state: in a salt it's usually smaller, and in an alloy it also counts how the atoms share the space.", "Our own script averages the atoms' charges, and gives any maximum of the density on a bond between two like atoms of a non-metal or metalloid to those atoms.", "The values leave out spin–orbit coupling.", "The remaining notes are on the crystal's structure and ground state.", "The ground state's two gaps alone don't show whether spin–orbit coupling has inverted the bands.", "r²SCAN+rVV10 puts Cu's and Ag's filled d levels too high, so such a compound's gap is typically 0.6 to 1.1 eV too narrow, and can close."], "structure": {"cell": {"a": 5.677, "c": 11.906}, "sites": [["Ag", "2a", 0, 0, 0], ["Au", "2b", 0, 0, 0.5], ["In", "4d", 0, 0.5, 0.25], ["S", "8i", 0.2477, 0.2477, 0.3729]], "relaxed_in": "r²SCAN+rVV10", "starting_structure": "a calculated one from the Alexandria database"}, "values": {"mean_charges_e": {"Ag": 0.43, "Au": 0.18, "In": 1.33, "S": -0.82}, "mean_basin_volumes_Å3": {"Ag": 21.9, "Au": 25.7, "In": 19.0, "S": 26.6}}, "ground_state": {"method": "r²SCAN+rVV10", "program": "our DFT code", "energy_above_hull_meV_per_atom": 94, "magnetic_order": "none"}, "run_times": {"this_property": ["Our DFT code, r²SCAN+rVV10 single point with Bader charges (8 atoms, 200 k-points): 17 s on 4 vCPUs (AMD EPYC)."]}}